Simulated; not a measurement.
{"formula": "Co0.233Ru0.767Ga", "space_group": "Pm-3m", "property": "random alloy", "of": {"alloy": "Co1-xRuxGa", "x": 0.767}, "method": {"name": "r²SCAN on a special quasirandom cell of 60 atoms, at 0 K and without the entropy of mixing", "program": "The DFT code, and icet 4.0 for the arrangement", "known_error": "We have no test on such alloys, and in our tests on eight alloys of two metals, the mixing energy missed the measured or fitted one by 17 meV per atom on average, and by 48 in Cu–Au."}, "notes": ["The cell's spins were started in the antiferromagnetic order that was found for CoGa. No other start was tried, so a lower state may exist, and a real alloy's spins may be disordered. The mixing energy is taken from each end member's own lowest state, which for RuGa has no moments.", "In our tests on metals, r²SCAN made strong magnets' moments 14% too large on average, and gave moments to many that have no magnetic order, which can also shift a mixing energy.", "The distances are means over each shared site's 8 nearest atoms.", "The formation energy is relative to ferromagnetic fcc Co (lower in r²SCAN than its usual form), hcp Ru and α-Ga.", "r²SCAN puts the magnetic metals Cr, Fe and Co too low in energy beside many of their compounds, so one that has been made can seem unstable, most of all where that element is among its competing phases. In our tests, the formation energies of CoSb, Co₂P, Zr₂Co, HfCo₂, FeGe, FeSi and Cr₃Si lay about 0.1 to 0.2 eV per atom above measured ones, but those of Pt's alloys with Cr or Fe (CrPt₃, FePt, FePt₃ and Fe₃Pt) lay about as far below."], "values": {"mixing_energy_meV_per_atom": 1.4, "interaction_parameter_eV_per_shared_site": 0.016, "formation_energy_eV_per_atom": -0.292, "net_spin_moment_μB_per_atom": null, "mean_sizes_of_spin_moments_in_atomic_spheres_μB": {"Co": 0.85, "Ru": 0.07}, "density_g_per_cm3": 10.17, "volume_Å3_per_atom": 13.14, "volume_above_vegards_law_percent": 0.8, "mean_nearest_neighbour_distances_Å": {"Co–Ga": 2.56, "Ru–Ga": 2.58}}, "structure": {"cell": {"a": 2.973}, "sites": [[{"Co": 0.233, "Ru": 0.767}, "1a", 0, 0, 0], ["Ga", "1b", 0.5, 0.5, 0.5]], "relaxed_in": "r²SCAN", "starting_structure": "one between the relaxed CoGa and RuGa, both begun in the structure of CoGa, which is a measured one from the Crystallography Open Database"}, "ground_state": {"method": "r²SCAN", "program": "dft", "energy_above_hull_meV_per_atom": 38}, "notes_on_the_results": {"notes": ["Among measured and predicted phases the hull is of RuGa2 (Fddd), Ru and Co, and lies 37 meV per atom below the end members in this structure, from which the mixing energy is taken.", "The mixing energy takes the end members on the cell's own k-points, and would be 1.5 meV per atom with them on their usual meshes. In our tests on small cells of metals, the k-points left errors of up to 4 meV per atom in the mixing energy.", "Of its spins, 2 of the 7 on Co ended reversed.", "The cell's net moment of 0.05 μB per atom doesn't count as a value, since it depends on how this one arrangement shares the atoms between the two directions of spin.", "The structure is the supercell's average, in CoGa's symmetry, and the atoms lie up to 0.07 Å from its sites. A learned potential took the relaxation's first steps, and DFT finished it."]}, "run_times": {"this_property": ["r²SCAN single point, 8 runs: from 3 s (2 atoms, 500 k-points, spin-polarised) to 40 s (8 atoms, 864 k-points, spin-polarised, light settings) on 4 vCPUs, summing to 88 s.", "r²SCAN relaxation, 6 runs (spin-polarised): from 5 s (2 atoms, 3,456 k-points, 5 steps) to 57 s (4 atoms, 4,320 k-points, 5 steps) on 4 vCPUs, summing to 2.3 min.", "r²SCAN single point with band energies (4 atoms, 4,536 k-points, bands at 369 k-points, spin-polarised): 20 s on 16 vCPUs (Intel Xeon).", "The learned potential PET-MAD, first guess at the structure, which DFT may not use (2 atoms): 13 s on 4 vCPUs (AMD EPYC).", "r²SCAN single point, 11 runs: from 3 s (2 atoms, 2,916 k-points, light settings) to 40 s (2 atoms, 4,200 k-points) on 4 vCPUs (AMD EPYC), summing to 93 s.", "r²SCAN single point, 2 runs (spin-polarised): 53 s (4 atoms, 2,100 k-points) and 12 min (60 atoms, 140 k-points) on 16 vCPUs.", "r²SCAN relaxation, 4 runs (2 atoms): from 6 s (3,456 k-points, 2 steps) to 20 s (8,788 k-points, spin-polarised, 4 steps) on 4 vCPUs (AMD EPYC), summing to 54 s.", "r²SCAN relaxation (60 atoms, 60 k-points, spin-polarised, 5 steps): 32 min on 16 vCPUs (AMD EPYC).", "r²SCAN single point with band energies (2 atoms, 1,458 k-points, bands at 288 k-points): 5 s on 4 vCPUs (AMD EPYC).", "The learned potential PET-OMat, relaxations of the shaken end members, with the choice of their supercell (60 atoms): 16 s on 4 vCPUs (AMD EPYC).", "icet and the learned potential PET-OMat, search for a special quasirandom structure, and its relaxation to start DFT from (60 atoms): 19 s on 4 vCPUs (AMD EPYC).", "Together these used 12 vCPU-hours.", "Its runs, timed or not, include those on its pure end members."]}}